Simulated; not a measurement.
{"formula": "In2GaSn2", "space_group": "C2/m", "property": "relaxed structure and formation energy", "method": {"name": "r²SCAN", "program": "dft", "known_error": "On alloys and other crystals with few anions or none in our tests, it missed measured formation enthalpies by 0.05 eV per atom and volumes by 1.5% on average. Its competing phases and elements may have used any of our builds. Put on one zero, their energies agreed within 0.13 meV per atom in nine of ten, but about one magnetic run in fifty ended in another state."}, "notes": ["The values with spin–orbit coupling rest on a further run, with no atom moved. All the others leave it out.", "The hull is built from a list of measured and predicted phases of these elements, in the same method. Most of those were relaxed by a learned potential and then loosely by DFT, which in a few left the potential's cell as it was.", "The states at the Fermi level are averaged over about 0.1 eV.", "The formation energy is relative to tetragonal In, α-Ga and grey Sn.", "Our list of phases has no other structure of this formula, so none was compared.", "r²SCAN puts grey tin, the reference for Sn, about 0.1 eV per atom too far below white tin, the metal (against the real difference in Mehl et al., arXiv:2010.07168). So a metal's formation energy can be about 0.1 eV too high for each Sn atom, as our fit to measured intermetallics also finds, with a wide scatter. That changes its energy above the hull only where elemental Sn is a competing phase."], "structure": {"cell": {"a": 11.907, "b": 3.391, "c": 8.221, "beta": 130.7}, "sites": [["In", "4i", 0.4275, 0, 0.634], ["Ga", "2a", 0, 0, 0], ["Sn", "4i", 0.2324, 0, 0.8063]], "relaxed_in": "r²SCAN", "before_relaxation": {"source": "a calculated one from the Alexandria database", "space_group": "C2/m", "cell": {"a": 11.222, "b": 3.598, "c": 7.888, "beta": 125.56}, "sites": [["In", "4i", 0.4154, 0, 0.6193], ["Ga", "2a", 0, 0, 0], ["Sn", "4i", 0.2197, 0, 0.8074]]}}, "values": {"formation_energy_eV_per_atom": 0.131, "energy_above_hull_meV_per_atom": 131, "cohesive_energy_eV_per_atom": 2.7, "band_gap_eV": 0.0, "states_at_fermi_level_per_eV_per_atom": 0.46, "unenhanced_sommerfeld_coefficient_mJ_per_K2_per_mol_of_atoms": 1.09, "density_g_per_cm3": 7.09, "volume_Å3_per_atom": 25.16, "magnetic_order": "none", "formation_energy_with_spin_orbit_eV_per_atom": 0.133, "band_gap_with_spin_orbit_eV": 0.0, "states_at_fermi_level_with_spin_orbit_per_eV_per_atom": 0.46, "dimensions_of_bonding": 3, "is_polar": false, "nearest_neighbours_Å": {"Ga–Sn": 2.99, "In–Ga": 3.05}, "neighbours": {"In": "2 Ga at 3.05 Å, 6 Sn at 3.26 to 3.64 Å and 5 In (2 at 3.39, 1 at 3.58 and 2 at 3.67 Å)", "Ga": "4 Sn at 2.99 Å and 4 In at 3.05 Å", "Sn": "2 Ga at 2.99 Å, 6 In at 3.26 to 3.64 Å and 4 Sn (2 at 3.38 and 2 at 3.39 Å)"}, "shortest_distances_of_other_pairs_Å": {"Ga–Ga": 3.39}, "lowest_mixture_of_other_formulas": [{"formula": "In", "share_of_atoms": 0.4}, {"formula": "Sn", "share_of_atoms": 0.4}, {"formula": "Ga", "share_of_atoms": 0.2}], "energy_above_that_mixture_meV_per_atom": 131}, "notes_on_the_results": {"notes": ["DFT reaches this structure both by itself and after a learned potential has taken the relaxation's first steps. No distortion of lower symmetry was looked for, except any that an order of spins or orbitals brings, so the crystal may be unstable against one.", "No moments survive from a start with parallel spins."]}, "run_times": {"relaxation_and_ground_state": ["The learned potential PET-MAD, first guess at the structure, which DFT may not use (5 atoms): 12 s on 4 vCPUs (AMD EPYC).", "r²SCAN single point, 6 runs (5 atoms): from 9 s (81 k-points, spin-polarised) to 14 s (288 k-points, spin-polarised, light settings) on 4 vCPUs (AMD EPYC), summing to 63 s.", "r²SCAN relaxation, 4 runs (5 atoms): from 9 s (320 k-points, 6 steps) to 36 s (756 k-points, 19 steps) on 16 vCPUs, summing to 84 s.", "r²SCAN relaxation, 2 runs (5 atoms, 120 k-points): 10 s (4 steps) and 25 s (13 steps) on 4 vCPUs (AMD EPYC).", "r²SCAN single point with band energies (5 atoms, 375 k-points, bands at 477 k-points): 9 s on 16 vCPUs (AMD EPYC).", "r²SCAN single point with density of states (5 atoms, 192 k-points, 1,536-point k-mesh for the density of states): 8 s on 16 vCPUs (AMD EPYC).", "r²SCAN+SOC single point with density of states (5 atoms, 192 k-points, 1,536-point k-mesh for the density of states): 23 s on 16 vCPUs (AMD EPYC).", "Together these used 40 vCPU-minutes."]}}